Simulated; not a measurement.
{"formula": "CdZnTeSe", "space_group": "R3m", "property": "electronic permittivity and Born charges", "method": {"name": "HSE06 perturbation theory, with the ions held, on the structure from r²SCAN+rVV10", "program": "dft", "known_error": "In our tests of HSE06 on 19 crystals without moments, the electronic permittivity was typically 2% from the measured one, and at worst 35% too low."}, "notes": ["Those differ slightly, which adds to the error of any difference between the runs, and can by itself fail a check.", "The indices and the reflectance, at normal incidence, hold well below the gap and above the vibrations, and the polarisability is by Clausius and Mossotti's relation. A single permittivity is a mean over directions, and the single index and the reflectance follow from the mean electronic permittivity. The principal indices are listed lowest first, and the birefringence is their spread.", "Tensors have x along a and y in the plane of a and b, and a Born tensor is that of the atom at its site's listed position, with a row for each direction of the field.", "The structure's stability wasn't tested in HSE06.", "The values leave out spin–orbit coupling.", "The remaining notes are on the crystal's structure and ground state.", "Without spin–orbit coupling, a narrow gap in r²SCAN+rVV10 of a compound of Sb, Te, Hg or Tl can be too wide as well as too narrow.", "With spin–orbit coupling a gap in r²SCAN+rVV10 is usually too narrow, so it needn't be nearer the real one than the gap without."], "caution": "Some of these results are doubtful; see the notes after them.", "structure": {"cell": {"a": 4.308, "c": 21.078}, "sites": [["Cd", "3a", 0, 0, 0], ["Zn", "3a", 0, 0, 0.4918], ["Te", "3a", 0, 0, 0.8666], ["Se", "3a", 0, 0, 0.3761]], "relaxed_in": "r²SCAN+rVV10", "starting_structure": "a calculated one from the Alexandria database"}, "values": {"electronic_permittivity": 6.66, "refractive_index": 2.58, "principal_refractive_indices": [2.58, 2.58, 2.585], "birefringence": 0.005, "reflectance_below_the_gap": 0.195, "electronic_polarisability_Å3_per_formula_unit": 17.6, "electronic_permittivity_tensor": [[6.66, 0, 0], [0, 6.66, 0], [0, 0, 6.68]], "born_charges_e": [{"site": "Cd", "mean": 2.22, "tensor": [[2.19, 0, 0], [0, 2.19, 0], [0, 0, 2.3]]}, {"site": "Zn", "mean": 2.04, "tensor": [[2.06, 0, 0], [0, 2.06, 0], [0, 0, 1.99]]}, {"site": "Te", "mean": -1.97, "tensor": [[-2.04, 0, 0], [0, -2.04, 0], [0, 0, -1.83]]}, {"site": "Se", "mean": -2.3, "tensor": [[-2.21, 0, 0], [0, -2.21, 0], [0, 0, -2.47]]}]}, "ground_state": {"method": "r²SCAN+rVV10", "program": "dft", "energy_above_hull_meV_per_atom": 32, "magnetic_order": "none"}, "notes_on_the_results": {"notes": ["Where the gap without exact exchange is narrow or closed, as it is here, HSE06's electronic permittivity can be far off."]}, "run_times": {"this_property": ["HSE06 single point (4 atoms, 64 k-points): 11 s on 16 vCPUs (AMD EPYC).", "HSE06 DFPT permittivity and Born charges with their ground state (4 atoms, 64 k-points): 2.6 min on 16 vCPUs (AMD EPYC).", "HSE06 DFPT permittivity and Born charges with their ground state (4 atoms, 256 k-points, 864-point k-mesh for the field's response in a reduced basis, 2,048-point k-mesh for the sum of the electric susceptibility, 3×3×3 k-mesh for the exact exchange in that response): 7.1 min on 32 vCPUs (AMD EPYC).", "r²SCAN DFPT permittivity and Born charges with their ground state (4 atoms, 64 k-points): 45 s on 4 vCPUs (AMD EPYC).", "r²SCAN DFPT permittivity and Born charges with their ground state (4 atoms, 196 k-points, 784-point k-mesh for the density and further k-points of its own for the field's response): 2.0 min on 4 vCPUs (AMD EPYC).", "Together these used 4.7 vCPU-hours."]}}